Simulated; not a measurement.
{"formula": "Y4SbTe2S", "space_group": "P2/m", "property": "plasma frequency and Fermi velocity", "method": {"name": "r²SCAN+rVV10", "program": "The DFT code and BoltzTraP2 26.3.1", "known_error": "In our tests on 28 metals, its plasma frequencies missed the measured ones by 13% in the median and were mostly too high, most of all in the magnets Fe and FeSn, at 1.7 and 2.6 times the measured."}, "notes": ["BoltzTraP2 interpolated the bands from 1921 irreducible k-points. The sums over the Fermi surface are at 300 K, without spin–orbit coupling. The plasma frequency is Drude's, unscreened. All electrons are taken to have one mean free path λ, which isn't calculated. Correlations that make electrons heavier are left out."], "structure": {"cell": {"a": 7.328, "b": 4.207, "c": 7.446, "beta": 109.01}, "sites": [["Y", "2m", 0.2795, 0, 0.7847], ["Y", "2n", 0.2626, 0.5, 0.2254], ["Sb", "1a", 0, 0, 0], ["Te", "1f", 0, 0.5, 0.5], ["Te", "1g", 0.5, 0, 0.5], ["S", "1e", 0.5, 0.5, 0]], "relaxed_in": "r²SCAN+rVV10", "starting_structure": "a calculated one from the Alexandria database"}, "values": {"plasma_frequency_eV": 3.22, "rms_fermi_velocity_1e5_m_per_s": 5.05, "resistivity_times_mean_free_path_1e-16_ohm_m2": 25.6, "lowest_plasma_frequency_eV": 2.64, "highest_plasma_frequency_eV": 3.65, "resistivity_times_mean_free_path_along_best_axis_1e-16_ohm_m2": 20.1, "resistivity_times_mean_free_path_along_worst_axis_1e-16_ohm_m2": 38.4}, "ground_state": {"method": "r²SCAN+rVV10", "program": "dft", "energy_above_hull_meV_per_atom": 55, "magnetic_order": "none"}, "notes_on_the_results": {"notes": ["The plasma frequency is 3.65 eV along b, 3.28 at 12° from [10−1] and 2.64 at 11° from [101], with a root mean square of 3.22. On their own k-mesh, these sums have 0.42 states per eV and atom at the Fermi level.", "The resistivity times λ is 20.1 × 10⁻¹⁶ Ω m² along b, 24.3 at 9° from [10−1] and 38.4 at 8° from [101], with a harmonic mean of 25.6."]}, "run_times": {"this_property": ["r²SCAN+rVV10 single point with band energies, 7 runs (8 atoms, 224 k-points): from 10 s (bands at 100 k-points) to 38 s (bands at 1,921 k-points) on 16 vCPUs (AMD EPYC), summing to 2.1 min.", "BoltzTraP2, band interpolation and Boltzmann transport, 4 runs (8 atoms, 4 bands): from 3 s (100 irreducible k-points) to 17 s (1,921 irreducible k-points) on 4 vCPUs (AMD EPYC), summing to 28 s.", "Together these used 36 vCPU-minutes."]}}